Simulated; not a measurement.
{"formula": "La3Au8Al3", "space_group": "C2/m", "property": "orbital make-up of the electronic states", "method": {"name": "r²SCAN, with Löwdin's projections of the states", "program": "our DFT code", "known_error": "In our tests on 61 crystals, our DFT code and VASP agreed within 0.05 eV on a centre and 1 point on a share nine times in ten, but another choice of orbitals often changes a share by 10 to 60% of itself, and typically moves a centre by 0.1 eV, or by 0.3 for an early metal's d and 0.7 for a metal's p."}, "notes": ["Our DFT code projects the states on free atoms' orbitals, made orthogonal by Löwdin's method, and our own script averages over energy, so counts and shares are approximate.", "A shell's centre is the mean energy of the middle 80% of its filled states, over all its element's atoms, and its marks are the means around their 10% and 90% points. Its count includes its share of the bonds, so a formally empty shell has one too.", "Energies are from the Fermi level, and states are counted down to −12 eV, or −17 for La 5d and Al 3p. A shell may have gaps between its marks, so its centre is a mean and needn't be a level. Weight in a distant band can pull a mark far out, and the centre too.", "Densities of states are of both spins, and are converged to about 5%, except beside narrow peaks and in dips. Those at the Fermi level are averaged over about 0.1 eV, so beside a steep edge they take in its tail.", "The rest of the states lies in shells that aren't named, such as most elements' outer s, or in no orbital, as between the atoms. Most metals' empty p shells aren't projected on, so their neighbours' counts and shares take in part of that weight.", "The d shell of La is wide enough to take in part of the neighbours' states, so its weight in the filled states and at the Fermi level can be too high.", "The f shell of La is empty in the free atom, so its count is mixed in from other states, and its weight in the filled states and at the Fermi level depends much on the projection.", "These states are calculated without spin–orbit coupling, which would split Au 5d."], "structure": {"cell": {"a": 16.898, "b": 4.6, "c": 9.135, "beta": 123.27}, "sites": [["La", "2a", 0, 0, 0], ["La", "4i", 0.295, 0, 0.2592], ["Au", "4i", 0.1179, 0, 0.835], ["Au", "4i", 0.1414, 0, 0.4365], ["Au", "4i", 0.3586, 0, 0.9626], ["Au", "4i", 0.4861, 0, 0.6561], ["Al", "2c", 0, 0, 0.5], ["Al", "4i", 0.3273, 0, 0.6578]], "relaxed_in": "r²SCAN", "starting_structure": "a calculated one from the Alexandria database"}, "values": {"filled_shells": {"La 5d": {"electrons_per_atom": 2.2, "centre_eV": -2.92, "lower_mark_eV": -6.5, "upper_mark_eV": -0.3}, "La 4f": {"electrons_per_atom": 0.2, "centre_eV": -2.48, "lower_mark_eV": -5.7, "upper_mark_eV": -0.2}, "Au 5d": {"electrons_per_atom": 9.6, "centre_eV": -5.03, "lower_mark_eV": -6.3, "upper_mark_eV": -3.6}, "Al 3p": {"electrons_per_atom": 2.4, "centre_eV": -3.3, "lower_mark_eV": -6.8, "upper_mark_eV": -0.4}}, "states_at_the_fermi_level_per_eV_per_atom": 0.48, "mean_states_per_eV_per_atom_in_ranges_from_the_fermi_level": {"−1.5 to 0 eV": 0.4, "−0.3 to 0 eV": 0.51, "0 to 0.3 eV": 0.45, "0 to 1.5 eV": 0.49}, "shares_at_the_fermi_level_percent": {"La 5d": 38, "Al 3p": 24, "Au 5d": 10, "La 4f": 4, "the rest": 24}, "states_at_the_fermi_level_per_eV_per_atom_of_its_element": {"La 5d": 0.86, "La 4f": 0.094, "Au 5d": 0.085, "Al 3p": 0.53}}, "ground_state": {"method": "r²SCAN", "program": "our DFT code", "energy_above_hull_meV_per_atom": 21, "magnetic_order": "none"}, "notes_on_the_results": {"notes": ["Within 1.5 eV of the Fermi level the density of states, per eV and atom and averaged over about 0.1 eV, is highest (0.66) at +0.95 eV. Within 1.5 eV of the Fermi level it is lowest (0.22) at −1.30 eV."]}, "run_times": {"this_property": ["Our DFT code, r²SCAN single point with density of states (14 atoms, 9×9×9 k-mesh, 16×16×16 k-mesh for the density of states): 3.5 min on 16 vCPUs (AMD EPYC)."]}}